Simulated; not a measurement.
{"material": "LaAlO₃/CaSn₀.₇₅Ge₀.₂₅O₃ on LaAlO₃(001)", "family": "junctions of perovskite oxides", "design": {"substrate": "LaAlO3", "face": "001", "first": "LaAlO3", "second": "CaSn0.75Ge0.25O3"}, "junction": "LaAlO₃/CaSn₀.₇₅Ge₀.₂₅O₃ on LaAlO₃(001)", "structure": "perovskite", "substrate": "LaAlO₃", "face": "(001)", "method": {"program": "dft", "version": "0.2.0 for most permittivities and relaxations of superlattices", "settings": "PAW at 520 eV. Each layer is relaxed in r²SCAN as a strained bulk crystal. Its band edges are those of a dielectric-dependent hybrid, which is PBE0 with its share of exact exchange set once to the inverse of the layer's electronic permittivity in r²SCAN. r²SCAN adds the shifts from a finer k-mesh and from spin–orbit coupling. The potentials at the atoms of an r²SCAN superlattice line up the two layers, whose middles are held while the interfaces relax, and the barriers are the mean of its two interfaces'."}, "check_against_measurements": {"summary": "The barrier for holes was compared with five measured junctions (Schafranek et al., 2011; Treske et al., 2015; Baniecki et al., 2017; Kim et al., 2019; Hoffmann et al., 2026), which are too few for a verdict. Two of the five are photoemission values that their authors think 0.3 and 0.4 eV too small, and two more junctions were left out since laboratories disagree. Its mean error was 0.58 eV in a value, more than the measured values' mean size of 0.34 eV, and 0.43 eV in a change between two junctions, which beats predicting no change (0.73 eV) only through one of the five. Two barriers calculated as 1.1 eV were measured as 0.16 and 0.30 eV, and one calculated as −0.54 eV as 0.15 eV. HSE06, which hadn't been chosen beforehand, did better on the same five, with 0.37 eV in a value and 0.16 eV in a change. The barrier for electrons did worse than predicting no change, with a mean error of 1.2 eV on six junctions, whose values were derived from valence offsets and gaps, or from tunnelling fits that their authors call underestimates (Kim et al., 2017 and 2019; Cho et al., 2021). Alloys and the gaps are unchecked.", "properties": {"barrier for holes": {"bar": "missed, with too few cases, an error in a change of 0.43 eV, against a bar of 0.35 and 0.73 for predicting no change, and an error in a value of 0.58 eV, against a bar of 0.17", "least_change_taken_as_resolved": "0.75 eV"}}, "failed": {"barrier for electrons": "an error in a change of 0.83 eV, against a bar of 0.13 and 0.27 for predicting no change"}}, "warnings": "An alloy is one small ordered cell, the interfaces are undoped, and the atoms don't vibrate. Whether a layer could be grown, or would relax its strain, separate or take another structure, is untested. Each bulk layer keeps a centre of inversion, so a ferroelectric is calculated unpolarised. The superlattice's free planes can polarise. In five junctions with a titanate, barring their moves in the plane changed the r²SCAN line-up by up to 0.05 eV. Relaxed in the DFT code's r²SCAN, eleven alloys' lattice constants lay from 0.1% below to 0.8% above the interpolated ones, so an alloy's strains can be out by that much. Two B cations in equal amounts are in rock-salt order, whose gap may be far from a random alloy's. The layers share an AO plane at one interface and a BO₂ plane at the other, and the barriers are the mean of the two. Those planes leave no charge even where the cations' valences differ, so any electron gas is left out.", "definitions": "The barrier for electrons is the second layer's conduction edge less the first's, and that for holes is the first's valence edge less the second's. Of the four methods, the last is the result, and the only one that the check against measurements speaks of. The substrate only sets the lattice in the plane. Strain is positive under tension, against a lattice that in an alloy is interpolated linearly between calculated ones.", "barriers_from_the_first_layer_into_the_second_eV": {"r²SCAN": {"electrons": -1.057, "holes": 0.211}, "HSE06": {"electrons": -1.008, "holes": 0.248}, "dielectric-dependent hybrid": {"electrons": -0.946, "holes": 0.438}, "that hybrid with spin–orbit coupling": {"electrons": -0.947, "holes": 0.44}}, "calculated_alignment": "staggered (type II)", "layers": [{"material": "LaAlO₃", "is_an_ordered_model_of_an_alloy": false, "strains_along_the_cell_vectors_in_the_plane_percent": [0.0, 0.0], "principal_strains_in_the_plane_percent": [-0.0, -0.0], "strain_along_the_growth_percent": -0.12, "mean_bonds_A": {"Al–O": 1.902}, "mean_B_O_B_angles_degrees": {"in the plane": 171.7, "across the plane": 168.6}, "electronic_permittivity_r2scan": 4.4, "share_of_exact_exchange": 0.227, "orbitals_of_the_edges_r2scan": {"valence": {"O 2p": 0.941, "La 5d": 0.051}, "conduction": {"O 2s": 0.064, "O 2p": 0.017, "La 5d": 0.891, "La 4f": 0.027}}, "gap_eV": {"r²SCAN": 4.238, "HSE06": 5.136, "dielectric-dependent hybrid": 5.679, "that hybrid with spin–orbit coupling": 5.68}, "structure_before_relaxing_A": {"symbols": ["O", "O", "O", "O", "O", "O", "O", "O", "O", "O", "O", "O", "Al", "Al", "Al", "Al", "La", "La", "La", "La"], "cell": [[5.363, 0.0, 0.0], [0.0, 5.363, 0.0], [0.0, 0.0, 7.584]], "positions": [[1.206675, 1.474825, -0.189611], [3.888175, 1.206675, 0.189611], [1.474825, 4.156325, -0.189611], [4.156325, 3.888175, 0.189611], [0.268135, 0.0, 1.896], [2.413365, 2.6815, 1.896], [1.206675, 1.474825, 3.981611], [3.888175, 1.206675, 3.602389], [1.474825, 4.156325, 3.981611], [4.156325, 3.888175, 3.602389], [-0.268135, 0.0, 5.688], [2.949635, 2.6815, 5.688], [0.0, 0.0, 0.0], [2.6815, 2.6815, 0.0], [0.0, 0.0, 3.792], [2.6815, 2.6815, 3.792], [2.6815, 0.0, 1.896], [0.0, 2.6815, 1.896], [2.6815, 0.0, 5.688], [0.0, 2.6815, 5.688]]}, "structure_after_relaxing_A": {"symbols": ["O", "O", "O", "O", "O", "O", "O", "O", "O", "O", "O", "O", "Al", "Al", "Al", "Al", "La", "La", "La", "La"], "cell": [[5.363, 0.0, 0.0], [0.0, 5.363, 0.0], [0.0, 0.0, 7.57505]], "positions": [[1.338779, 1.342792, 7.438268], [4.020279, 1.338708, 0.136782], [1.342721, 4.024292, 7.438268], [4.024221, 4.020208, 0.136782], [0.189403, 0.000193, 1.893763], [2.492097, 2.681693, 1.893763], [1.338779, 1.342792, 3.924307], [4.020279, 1.338708, 3.650743], [1.342721, 4.024292, 3.924307], [4.024221, 4.020208, 3.650743], [5.173597, -0.000193, 5.681288], [2.870903, 2.681307, 5.681288], [0.0, -0.0, 0.0], [2.6815, 2.6815, 0.0], [0.0, -0.0, 3.787525], [2.6815, 2.6815, 3.787525], [2.685952, -0.001027, 1.893763], [-0.004452, 2.680473, 1.893763], [2.677048, 0.001027, 5.681288], [0.004452, 2.682527, 5.681288]]}}, {"material": "CaSn₀.₇₅Ge₀.₂₅O₃", "is_an_ordered_model_of_an_alloy": true, "strains_along_the_cell_vectors_in_the_plane_percent": [-2.7, -2.7], "principal_strains_in_the_plane_percent": [-2.7, -2.7], "strain_along_the_growth_percent": 2.48, "mean_bonds_A": {"Sn–O": 2.037, "Ge–O": 1.908}, "mean_B_O_B_angles_degrees": {"in the plane": 147.0, "across the plane": 152.4}, "electronic_permittivity_r2scan": 3.9, "share_of_exact_exchange": 0.256, "orbitals_of_the_edges_r2scan": {"valence": {"O 2p": 0.99, "Ca 3p": 0.005}, "conduction": {"O 2s": 0.253, "O 2p": 0.221, "Sn 5s": 0.317, "Ge 4s": 0.096, "Ca 3s": 0.007, "Ca 4s": 0.106}}, "gap_eV": {"r²SCAN": 3.393, "HSE06": 4.376, "dielectric-dependent hybrid": 5.17, "that hybrid with spin–orbit coupling": 5.174}, "structure_before_relaxing_A": {"symbols": ["O", "O", "O", "O", "O", "O", "O", "O", "O", "O", "O", "O", "Sn", "Sn", "Sn", "Ge", "Ca", "Ca", "Ca", "Ca"], "cell": [[5.363, 0.0, 0.0], [0.0, 5.363, 0.0], [0.0, 0.0, 7.924228]], "positions": [[1.206675, 1.474825, -0.198109], [3.888175, 1.206675, 0.198109], [1.474825, 4.156325, -0.198109], [4.156325, 3.888175, 0.198109], [0.268145, 0.0, 1.981057], [2.413355, 2.6815, 1.981057], [1.206675, 1.474825, 4.160223], [3.888175, 1.206675, 3.764005], [1.474825, 4.156325, 4.160223], [4.156325, 3.888175, 3.764005], [-0.268145, 0.0, 5.943171], [2.949645, 2.6815, 5.943171], [0.0, 0.0, 0.0], [2.6815, 2.6815, 0.0], [0.0, 0.0, 3.962114], [2.6815, 2.6815, 3.962114], [2.6815, 0.0, 1.981057], [0.0, 2.6815, 1.981057], [2.6815, 0.0, 5.943171], [0.0, 2.6815, 5.943171]]}, "structure_after_relaxing_A": {"symbols": ["O", "O", "O", "O", "O", "O", "O", "O", "O", "O", "O", "O", "Sn", "Sn", "Sn", "Ge", "Ca", "Ca", "Ca", "Ca"], "cell": [[5.363, 0.0, 0.0], [0.0, 5.363, 0.0], [0.036809, 0.039649, 7.988447]], "positions": [[1.038348, 1.714718, 7.580573], [3.679631, 1.008713, 0.402899], [1.720178, 4.393936, 7.585548], [4.361461, 3.687931, 0.407874], [0.482857, 0.150319, 2.012507], [2.222224, 2.823623, 2.094118], [1.176588, 1.652265, 4.356158], [3.72687, 1.171254, 3.635174], [1.672939, 4.231395, 4.353274], [4.223221, 3.750384, 3.63229], [4.916952, -0.11067, 5.97594], [3.177585, 2.579026, 5.894329], [0.0, 0.0, 0.0], [2.6815, 2.6815, 0.0], [0.018404, 0.019824, 3.994224], [2.699904, 2.701324, 3.994224], [2.7444, -0.249052, 2.078483], [-0.046378, 2.461075, 2.067016], [2.655408, 0.288701, 5.909965], [0.083186, 2.941574, 5.921431]]}}], "superlattice": {"thicknesses_A": {"CaSn₀.₇₅Ge₀.₂₅O₃": 22.0, "LaAlO₃": 24.6}, "atoms_held": [1, 3, 6, 8, 11, 14, 17, 20, 23, 26, 29, 31, 34, 36, 39, 42, 45, 48, 51, 53, 56, 59, 63, 66, 70, 73, 76, 79, 82, 85, 89, 92, 95, 98, 102, 105, 108, 111, 115, 118], "structure_before_relaxing_A": {"symbols": ["O", "O", "O", "O", "O", "O", "O", "O", "O", "O", "O", "O", "O", "O", "O", "O", "O", "O", "O", "O", "O", "O", "O", "O", "O", "O", "O", "O", "O", "O", "O", "O", "O", "Sn", "Sn", "Sn", "Sn", "Sn", "Sn", "Sn", "Sn", "Ge", "Ge", "Ge", "Ca", "Ca", "Ca", "Ca", "Ca", "Ca", "Ca", "Ca", "Ca", "Ca", "Ca", "O", "O", "O", "O", "O", "O", "O", "O", "O", "O", "O", "O", "O", "O", "O", "O", "O", "O", "O", "O", "O", "O", "O", "O", "O", "O", "O", "O", "O", "O", "O", "O", "O", "O", "O", "O", "O", "O", "O", "Al", "Al", "Al", "Al", "Al", "Al", "Al", "Al", "Al", "Al", "Al", "Al", "Al", "La", "La", "La", "La", "La", "La", "La", "La", "La", "La", "La", "La", "La"], "cell": [[5.363, 0.0, 0.0], [0.0, 5.363, 0.0], [0.101225, 0.109035, 46.587142]], "positions": [[1.102764, 1.784104, 46.179268], [1.038348, 1.714718, 7.580573], [1.075157, 1.754367, 15.56902], [3.71644, 1.048362, 8.391346], [3.753249, 1.088011, 16.379793], [1.784594, 4.463322, 46.184243], [1.720178, 4.393936, 7.585548], [1.756987, 4.433585, 15.573995], [4.39827, 3.72758, 8.396321], [4.435079, 3.767229, 16.384768], [0.482857, 0.150319, 2.012507], [0.519666, 0.189968, 10.000954], [0.556475, 0.229617, 17.989401], [2.222224, 2.823623, 2.094118], [2.259033, 2.863272, 10.082565], [2.295842, 2.902921, 18.071012], [1.176588, 1.652265, 4.356158], [1.213397, 1.691914, 12.344605], [1.250206, 1.731563, 20.333052], [3.72687, 1.171254, 3.635174], [3.763679, 1.210903, 11.623621], [3.800488, 1.250552, 19.612068], [1.672939, 4.231395, 4.353274], [1.709748, 4.271044, 12.341721], [1.746557, 4.310693, 20.330168], [4.223221, 3.750384, 3.63229], [4.26003, 3.790033, 11.620737], [4.296839, 3.829682, 19.609184], [4.916952, 5.25233, 5.97594], [4.953761, 5.291979, 13.964387], [3.177585, 2.579026, 5.894329], [3.214394, 2.618675, 13.882776], [3.251203, 2.658324, 21.871223], [0.0, 0.0, -0.0], [0.036809, 0.039649, 7.988447], [0.073618, 0.079298, 15.976894], [2.718309, 2.721149, 7.988447], [2.755118, 2.760798, 15.976894], [0.018404, 0.019824, 3.994224], [0.055213, 0.059473, 11.982671], [0.092022, 0.099122, 19.971118], [2.699904, 2.701324, 3.994224], [2.736713, 2.740973, 11.982671], [2.773522, 2.780622, 19.971118], [2.7444, 5.113948, 2.078483], [2.781209, 5.153597, 10.06693], [2.818018, 5.193246, 18.055377], [5.316622, 2.461075, 2.067016], [5.353431, 2.500724, 10.055463], [5.39024, 2.540373, 18.04391], [2.655408, 0.288701, 5.909965], [2.692217, 0.32835, 13.898412], [0.083186, 2.941574, 5.921431], [0.119995, 2.981223, 13.909878], [0.156804, 3.020872, 21.898325], [1.440004, 1.451827, 23.72521], [1.440004, 1.451827, 31.30026], [1.440004, 1.451827, 38.87531], [4.121504, 1.447743, 23.998774], [4.121504, 1.447743, 31.573824], [4.121504, 1.447743, 39.148874], [4.020279, 1.338708, 0.136782], [1.443946, 4.133327, 23.72521], [1.443946, 4.133327, 31.30026], [1.443946, 4.133327, 38.87531], [4.125446, 4.129243, 23.998774], [4.125446, 4.129243, 31.573824], [4.125446, 4.129243, 39.148874], [4.024221, 4.020208, 0.136782], [0.290628, 0.109228, 25.755755], [0.290628, 0.109228, 33.330805], [0.290628, 0.109228, 40.905855], [2.593322, 2.790728, 25.755755], [2.593322, 2.790728, 33.330805], [2.593322, 2.790728, 40.905855], [1.440004, 1.451827, 27.786299], [1.440004, 1.451827, 35.361349], [1.440004, 1.451827, 42.936399], [4.121504, 1.447743, 27.512735], [4.121504, 1.447743, 35.087785], [4.121504, 1.447743, 42.662835], [1.443946, 4.133327, 27.786299], [1.443946, 4.133327, 35.361349], [1.443946, 4.133327, 42.936399], [4.125446, 4.129243, 27.512735], [4.125446, 4.129243, 35.087785], [4.125446, 4.129243, 42.662835], [5.274822, 0.108842, 21.96823], [5.274822, 0.108842, 29.54328], [5.274822, 0.108842, 37.11833], [5.274822, 0.108842, 44.69338], [2.972128, 2.790342, 29.54328], [2.972128, 2.790342, 37.11833], [2.972128, 2.790342, 44.69338], [0.101225, 0.109035, 23.861992], [0.101225, 0.109035, 31.437042], [0.101225, 0.109035, 39.012092], [2.782725, 2.790535, 23.861992], [2.782725, 2.790535, 31.437042], [2.782725, 2.790535, 39.012092], [2.6815, 2.6815, -0.0], [0.101225, 0.109035, 27.649517], [0.101225, 0.109035, 35.224567], [0.101225, 0.109035, 42.799617], [2.782725, 2.790535, 27.649517], [2.782725, 2.790535, 35.224567], [2.782725, 2.790535, 42.799617], [2.787177, 0.108008, 25.755755], [2.787177, 0.108008, 33.330805], [2.787177, 0.108008, 40.905855], [0.096773, 2.789508, 25.755755], [0.096773, 2.789508, 33.330805], [0.096773, 2.789508, 40.905855], [2.778273, 0.110062, 21.96823], [2.778273, 0.110062, 29.54328], [2.778273, 0.110062, 37.11833], [2.778273, 0.110062, 44.69338], [0.105677, 2.791562, 29.54328], [0.105677, 2.791562, 37.11833], [0.105677, 2.791562, 44.69338]]}, "structure_after_relaxing_A": {"symbols": ["O", "O", "O", "O", "O", "O", "O", "O", "O", "O", "O", "O", "O", "O", "O", "O", "O", "O", "O", "O", "O", "O", "O", "O", "O", "O", "O", "O", "O", "O", "O", "O", "O", "Sn", "Sn", "Sn", "Sn", "Sn", "Sn", "Sn", "Sn", "Ge", "Ge", "Ge", "Ca", "Ca", "Ca", "Ca", "Ca", "Ca", "Ca", "Ca", "Ca", "Ca", "Ca", "O", "O", "O", "O", "O", "O", "O", "O", "O", "O", "O", "O", "O", "O", "O", "O", "O", "O", "O", "O", "O", "O", "O", "O", "O", "O", "O", "O", "O", "O", "O", "O", "O", "O", "O", "O", "O", "O", "O", "Al", "Al", "Al", "Al", "Al", "Al", "Al", "Al", "Al", "Al", "Al", "Al", "Al", "La", "La", "La", "La", "La", "La", "La", "La", "La", "La", "La", "La", "La"], "cell": [[5.363, 0.0, 0.0], [0.0, 5.363, 0.0], [0.101225, 0.109035, 46.587142]], "positions": [[1.270164, 1.692585, 46.39877], [1.038348, 1.714718, 7.580573], [1.078632, 1.752278, 15.561638], [3.71644, 1.048362, 8.391346], [3.753804, 1.08509, 16.380739], [1.706888, 4.263443, 46.411115], [1.720178, 4.393936, 7.585548], [1.761918, 4.435527, 15.58996], [4.39827, 3.72758, 8.396321], [4.437445, 3.766586, 16.39491], [0.452296, 0.125296, 2.085433], [0.519666, 0.189968, 10.000954], [0.542503, 0.243161, 17.987456], [2.269236, 2.783156, 2.093156], [2.259033, 2.863272, 10.082565], [2.309573, 2.869966, 18.068449], [1.164059, 1.649476, 4.364234], [1.213397, 1.691914, 12.344605], [1.214071, 1.760953, 20.344171], [3.712488, 1.150301, 3.645095], [3.763679, 1.210903, 11.623621], [3.772341, 1.222553, 19.692012], [1.665801, 4.224787, 4.349938], [1.709748, 4.271044, 12.341721], [1.765573, 4.340126, 20.223316], [4.22357, 3.740499, 3.634508], [4.26003, 3.790033, 11.620737], [4.282407, 3.830802, 19.633558], [4.89898, 5.24188, 5.998313], [4.953761, 5.291979, 13.964387], [3.176136, 2.573147, 5.897421], [3.214394, 2.618675, 13.882776], [3.121376, 2.776009, 21.875218], [-0.002852, -0.033527, 0.147656], [0.036809, 0.039649, 7.988447], [0.072823, 0.081032, 15.974072], [2.718309, 2.721149, 7.988447], [2.75908, 2.756562, 15.973464], [-0.001587, 0.017827, 4.040218], [0.055213, 0.059473, 11.982671], [0.0987, 0.086381, 19.964692], [2.69469, 2.692219, 3.976749], [2.736713, 2.740973, 11.982671], [2.749314, 2.767127, 19.974046], [2.729919, 5.110223, 2.054922], [2.781209, 5.153597, 10.06693], [2.816143, 5.184319, 18.053312], [5.331855, 2.494266, 2.046188], [5.353431, 2.500724, 10.055463], [5.393034, 2.551367, 18.0658], [2.64324, 0.291029, 5.906306], [2.692217, 0.32835, 13.898412], [0.078524, 2.935728, 5.925554], [0.119995, 2.981223, 13.909878], [0.104783, 2.858678, 22.136928], [1.43072, 1.481314, 23.685713], [1.440004, 1.451827, 31.30026], [1.434415, 1.462468, 38.869214], [4.112755, 1.450275, 24.007231], [4.121504, 1.447743, 31.573824], [4.117517, 1.446738, 39.147326], [3.702341, 1.102635, 0.31892], [1.467322, 4.155506, 23.714186], [1.443946, 4.133327, 31.30026], [1.451883, 4.143343, 38.867203], [4.122673, 4.138381, 24.030913], [4.125446, 4.129243, 31.573824], [4.132171, 4.128179, 39.146104], [4.208531, 3.689776, 0.328059], [0.306687, 0.127906, 25.752039], [0.290628, 0.109228, 33.330805], [0.305778, 0.110969, 40.889262], [2.58087, 2.782769, 25.753564], [2.593322, 2.790728, 33.330805], [2.583026, 2.79719, 40.900711], [1.451306, 1.446217, 27.799114], [1.440004, 1.451827, 35.361349], [1.463075, 1.433639, 42.934968], [4.134299, 1.460905, 27.514189], [4.121504, 1.447743, 35.087785], [4.160224, 1.485757, 42.622515], [1.439101, 4.13022, 27.786605], [1.443946, 4.133327, 35.361349], [1.41901, 4.11991, 42.939762], [4.121279, 4.141446, 27.50349], [4.125446, 4.129243, 35.087785], [4.09699, 4.173018, 42.626951], [5.200398, 0.025425, 21.974383], [5.272609, 0.107129, 29.543792], [5.274822, 0.108842, 37.11833], [5.221759, 0.09517, 44.665305], [2.976739, 2.796788, 29.54297], [2.972128, 2.790342, 37.11833], [3.043319, 2.759772, 44.698208], [0.101837, 0.118303, 23.867025], [0.101225, 0.109035, 31.437042], [0.104271, 0.112634, 39.001984], [2.790723, 2.810101, 23.846885], [2.782725, 2.790535, 31.437042], [2.782434, 2.794925, 39.007104], [2.656558, 2.644119, 0.200809], [0.10558, 0.114088, 27.649102], [0.101225, 0.109035, 35.224567], [0.098153, 0.118305, 42.756732], [2.783872, 2.793219, 27.646005], [2.782725, 2.790535, 35.224567], [2.793906, 2.804652, 42.800736], [2.792203, 0.115383, 25.767107], [2.787177, 0.108008, 33.330805], [2.790701, 0.118533, 40.890337], [0.099622, 2.795247, 25.740073], [0.096773, 2.789508, 33.330805], [0.101218, 2.799562, 40.888136], [2.772392, 0.181531, 22.064257], [2.779632, 0.10959, 29.54275], [2.778273, 0.110062, 37.11833], [2.762328, 0.16718, 44.67372], [0.10673, 2.792, 29.537068], [0.105677, 2.791562, 37.11833], [0.098617, 2.827673, 44.660612]]}}, "run_times": ["r²SCAN relaxation of a strained layer in the DFT code, 4 runs (20 atoms): 16 to 76 s each on 16 vCPUs (AMD EPYC, Intel Xeon).", "r²SCAN bands and permittivity of a strained layer in the DFT code, 2 runs (20 atoms): 68 to 275 s each on 16 vCPUs (AMD EPYC, Intel Xeon).", "r²SCAN, HSE06, dielectric-dependent hybrid and spin–orbit levels of a strained layer in the DFT code, 2 runs (20 atoms): 105 to 195 s each on 16 vCPUs (AMD EPYC, Intel Xeon).", "r²SCAN relaxation of the superlattice (120 atoms): 265 s on 16 vCPUs (Intel Xeon)."]}